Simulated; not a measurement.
{"film": "amorphous In–Ga oxide (In:Ga = 1:1)", "defect": "one added H", "method": "Plane-wave PAW DFT in VASP 6.6.1, with the potentials In_d, Ga_d_GW, Zn, O and H, at 450 eV, in a periodic amorphous cell of about 72 metal atoms, made self-consistent at the one k-point (¼, ¼, ¼). Each run begins with a rough one in PBEsol, which in a charged cell gives a BRMIX warning, as it starts from neutral atoms. Every run is a single point at a structure that r²SCAN relaxed in our DFT code, in a cell that a learned potential had quenched. A defect's structure is a minimum from a search about one site. It needn't be the lowest there, nor its charge the stable one. The cell has one defect for about 100 O, and a uniform background cancels any charge. Its O are matched to the perfect film's by the least movement, which also names any vacant site, and a distance from the defect is from the nearest of that site and its H. r²SCAN and LAK are meta-GGAs, and HSE06 is a screened hybrid. A quadrupole coupling, as NMR sees it, is C_Q = eQV_zz/h, where V_zz is the largest principal value in size of the electric field gradient at the nucleus, with the atoms at rest and no spin. η is that tensor's asymmetry, from 0 to 1, and near 1 the sign of C_Q means little. Q is 2.85783 for ²H, −25.58 for ¹⁷O, 772 for ¹¹⁵In, 107 for ⁷¹Ga and 122 for ⁶⁷Zn, in mb (Pyykkö, Mol. Phys. 116, 1328, 2018), the last good to 8%. The cores are frozen, so their polarisation is left out. The atoms described are any H, any hydroxyl's O, the nearest metal to any H on metal and, where electrons are trapped, the nearby metal or pair of metals whose spheres gain most s electrons in r²SCAN. Beside an H, those must also match the metals that hold the electrons in our DFT code. If that leaves no O or no metal, the most changed one is added, which is that within 4 Å whose 1s level the defect moves most, up or down. In, Ga and Zn count as bonded to O within 2.65, 2.35 and 2.5 Å, and to H within 2.45, 2.2 and 2.25, and H to O within 1.3.", "film's_making": "The film is modelled by 8 cubic, periodic and stoichiometric cells of 180 atoms, with no surface and no hydrogen of their own. A learned potential cooled each from a melt, at 10 K/ps from 1,900 to 700 K, at no pressure. r²SCAN relaxed the cells to zero pressure, though a cube keeps a shear stress of about 1 GPa, and aged them: it put a vacancy (neutral, and +2) or a proton at each O, or a hydride beside each metal atom, relaxed, undid that and relaxed again, and kept any form that was over 0.04 eV lower with no O–O or metal–metal bond. A wider search can still find lower ones. A sputtered or ALD film isn't made so, and its structure may differ.", "known_errors": "Against PySCF's r²SCAN with all electrons in 11 small molecules, the gradients at In, Ga and Zn were on average 10 to 12% too small with the usual potentials, and 2 to 4% with semicore ones, which free the next s and p shells. With either they were about 4% too small at O, and 3% too large at H. In four cells of amorphous InGaZnO₄, semicore potentials raised In's by 10%, Ga's by 9% and Zn's by 4%. No value here is corrected for that. In five defects' cells with the usual potentials, a cutoff of 600 eV or four k-points moved an element's in r²SCAN by under 1% on average. No larger cell was tried, and no second code has repeated a film.", "lab_check": "Against seven measured couplings of Zn, Ga and O in crystalline oxides and hydroxides, r²SCAN's median miss was 20%, which misses our bar of 15%, LAK's 20% and HSE06's 18%. r²SCAN's were 20 to 26% too small at three Ga, 43% at the one Zn, and up to 17% too large at three O. With semicore potentials, which we tried afterwards, its median miss was 18%. We found none at In or H, or in a film.", "series": "Quadrupole couplings: added H atoms in amorphous In–Ga oxide (In:Ga = 1:1)", "cell": {"name": "cell 6, site 122", "atoms_with_no_defect": "In36 Ga36 O108", "side_Å": 13.23, "film's_density_g/cm³": 6.02}, "charge": "+1", "hydrogen_is": "a hydroxyl", "atoms_within_4_Å_of_the_defect_or_described_below,_by_their_numbers_in_this_cell,_xyz_in_Å": "H 180: 0.00 0.00 0.00; O 101: -0.59 0.49 0.61; O 93: 0.77 -1.66 -1.06; Ga 39: -0.82 -0.96 2.19; In 2: -1.63 2.03 -0.48; O 83: -1.09 -2.31 0.95; O 175: 1.84 0.85 -2.02; O 178: 0.75 -0.16 2.81; In 3: 0.49 1.99 2.07; O 122: 2.30 1.54 1.13; Ga 46: 2.18 -0.96 -2.02; Ga 48: -0.57 -2.53 -1.94; O 163: -2.45 0.85 -1.96; O 87: -0.08 3.29 0.32; Ga 51: 0.54 -3.26 0.52; O 88: 1.86 -2.38 1.47; In 30: 2.79 -0.49 1.92; O 133: 3.52 -0.63 -0.71; O 170: -3.63 -0.60 0.36; O 162: -2.21 -0.03 2.98; In 0: 3.38 1.56 -0.65; O 116: -3.03 2.14 1.14; O 109: -2.36 -2.27 -2.26", "nuclei": [{"nucleus": "²H of atom 180", "is": "a hydroxyl's H", "neighbours_(and_how_many_O_each_metal_has)": "nearest O at 0.979 and 2.12 Å; its O has Ga at 2.15 Å (5 O), In at 2.16 Å (5 O), In at 2.35 Å (6 O)", "C_Q_MHz": {"r²SCAN": 0.257, "LAK": 0.257, "HSE06": 0.258}, "η": {"r²SCAN": 0.07, "LAK": 0.07, "HSE06": 0.07}}, {"nucleus": "¹⁷O of atom 101", "is": "a hydroxyl's O", "neighbours_(and_how_many_O_each_metal_has)": "Ga at 2.15 Å (5 O), In at 2.16 Å (5 O), In at 2.35 Å (6 O); H at 0.979 Å", "from_the_defect_Å": 0.98, "in_the_perfect_film": "Ga at 1.91 Å (5 O), In at 2.04 Å (5 O), In at 2.13 Å (6 O)", "moved_from_there_Å": 0.28, "in_the_perfect_film_in_r²SCAN": {"C_Q_MHz": 4.79, "η": 0.7}, "C_Q_MHz": {"r²SCAN": -5.94, "LAK": -6.2, "HSE06": -5.93}, "η": {"r²SCAN": 0.8, "LAK": 0.71, "HSE06": 0.82}}, {"nucleus": "⁷¹Ga of atom 39", "is": "the most changed metal within 4 Å", "neighbours": "O at 1.85, 1.86, 1.86, 2.04 and 2.15 Å; nearest metal Ga at 2.94 Å", "from_the_defect_Å": 2.53, "in_the_perfect_film": "O at 1.86, 1.88, 1.90, 1.91 and 2.25 Å; nearest metal Ga at 3.03 Å", "moved_from_there_Å": 0.22, "in_the_perfect_film_in_r²SCAN": {"C_Q_MHz": -15.7, "η": 0.35}, "C_Q_MHz": {"r²SCAN": 23.3, "LAK": 23.8, "HSE06": 24.3}, "η": {"r²SCAN": 0.74, "LAK": 0.73, "HSE06": 0.74}}], "other_atoms_within_4_Å": {"columns": "the atom (and its neighbours), its distance from the defect in Å, C_Q in MHz in the perfect film in r²SCAN, the same here in r²SCAN, LAK and HSE06, and η here in r²SCAN", "rows": ["O 93 (Ga3) 2.11 5.17 3.60 -3.33 3.77 0.98", "In 2 (5 O) 2.65 314 253 251 265 0.25", "O 83 (Ga3) 2.73 3.97 3.87 3.66 3.95 0.73", "O 175 (InGa2) 2.86 4.02 3.67 3.31 3.91 0.61", "O 178 (In2Ga2) 2.91 -2.11 -2.36 -2.25 -2.43 0.96", "In 3 (6 O) 2.91 267 -250 -250 -262 0.28", "O 122 (In3Ga) 2.99 -2.46 -2.52 -2.29 -2.71 0.71", "Ga 46 (4 O) 3.12 16.6 12.7 12.9 13.2 0.22", "Ga 48 (4 O) 3.24 26.3 21.0 20.9 21.5 0.77", "O 163 (In2Ga) 3.25 2.73 3.16 3.07 3.26 0.48", "O 87 (In2Ga, was In3Ga) 3.31 -3.84 -4.11 -3.89 -4.25 0.92", "Ga 51 (6 O) 3.34 -22.0 -25.5 -25.8 -26.5 0.48", "O 88 (InGa2) 3.36 4.30 4.38 4.09 4.60 0.22", "In 30 (6 O) 3.43 210 207 205 216 0.41", "O 133 (In2Ga) 3.64 3.29 3.42 3.07 3.69 0.36", "O 170 (InGa2) 3.70 -6.01 -6.03 -5.71 -6.20 0.61", "O 162 (InGa2) 3.71 4.98 5.34 5.01 5.55 0.17", "In 0 (5 O) 3.78 -114 -139 -138 -148 0.28", "O 116 (InGa2) 3.89 4.49 4.60 4.26 4.81 0.37", "O 109 (InGa2) 3.98 6.69 6.62 6.26 6.80 0.33"]}, "run_times": ["r²SCAN ground state, with core levels and field gradients, in VASP, 2 runs (180 to 181 atoms): 471 to 664 s each on 16 vCPUs (AMD EPYC, Intel Xeon).", "LAK ground state, with core levels and field gradients, in VASP (181 atoms): 779 s on 16 vCPUs (AMD EPYC).", "HSE06 ground state, with core levels and field gradients, in VASP (181 atoms): 2,940 s on 16 vCPUs (Intel Xeon)."]}